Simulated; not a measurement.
{"formula": "Mn3NiAl4", "space_group": "P4/mmm", "property": "relaxed structure and formation energy", "method": {"name": "r²SCAN", "program": "dft", "known_error": "On magnetic metals in our tests, it missed measured formation enthalpies by 0.08 eV per atom and volumes by 2% on average. Its competing phases and elements may have used any of our builds. Put on one zero, their energies agreed within 0.13 meV per atom in nine of ten, but about one magnetic run in fifty ended in another state."}, "notes": ["A learned potential took the relaxation's first steps, and DFT finished it. No distortion of lower symmetry was looked for, except any that an order of spins or orbitals brings, so the crystal may be unstable against one.", "The hull is built from a list of measured and predicted phases of these elements, in the same method. Most of those were relaxed by a learned potential and then loosely by DFT, which in a few left the potential's cell as it was.", "In our tests the cohesive energies of 22 transition metals missed by 0.4 eV per atom on average, and a compound carries its elements' errors in proportion.", "The states at the Fermi level are averaged over about 0.1 eV.", "A label such as Mn1 counts that element's sites, in the structure's order.", "The formation energy is relative to antiferromagnetic δ-Mn (lower in r²SCAN than its usual form), ferromagnetic fcc Ni and fcc Al.", "r²SCAN can give a metal moments that are too large, or that the real one lacks, and can choose the wrong order.", "r²SCAN's large moments on Mn made several metals' volumes over 5% too large in our tests."], "caution": "Some of these results are doubtful; see the notes after them.", "structure": {"cell": {"a": 2.793, "c": 13.626}, "sites": [["Mn", "1a", 0, 0, 0], ["Mn", "2g", 0, 0, 0.2607], ["Ni", "1b", 0, 0, 0.5], ["Al", "2h", 0.5, 0.5, 0.13], ["Al", "2h", 0.5, 0.5, 0.3905]], "relaxed_in": "r²SCAN", "before_relaxation": {"source": "a guess, made by putting other elements into another crystal's structure, and relaxing or resizing it with learned potentials", "space_group": "P4/mmm", "cell": {"a": 2.768, "c": 13.528}, "sites": [["Mn", "1a", 0, 0, 0], ["Mn", "2g", 0, 0, 0.261], ["Ni", "1b", 0, 0, 0.5], ["Al", "2h", 0.5, 0.5, 0.1303], ["Al", "2h", 0.5, 0.5, 0.3892]]}}, "values": {"formation_energy_eV_per_atom": -0.407, "energy_above_hull_meV_per_atom": 5, "cohesive_energy_eV_per_atom": 4.0, "band_gap_eV": 0.0, "states_at_fermi_level_per_eV_per_atom": 0.4, "unenhanced_sommerfeld_coefficient_mJ_per_K2_per_mol_of_atoms": 0.95, "density_g_per_cm3": 5.18, "volume_Å3_per_atom": 13.29, "magnetic_order": "ferrimagnetic", "kind_of_order_is_decided_in_this_method": true, "net_moment_μB_per_formula_unit": 2.98, "dimensions_of_bonding": 3, "is_polar": false, "nearest_neighbours_Å": {"Ni–Al": 2.48, "Mn–Al": 2.65}, "neighbours": {"Mn1": "8 Al at 2.65 Å and 4 Mn at 2.79 Å [cuboctahedron]", "Mn2": "8 Al (4 at 2.65 and 4 at 2.66 Å) and 4 Mn at 2.79 Å [cuboctahedron]", "Ni": "8 Al at 2.48 Å and 4 Ni at 2.79 Å [distorted cuboctahedron]", "Al1": "8 Mn (4 at 2.65 and 4 at 2.66 Å) and 4 Al at 2.79 Å [cuboctahedron]", "Al2": "4 Ni at 2.48 Å, 4 Mn at 2.65 Å and 4 Al at 2.79 Å"}, "shortest_distances_of_other_pairs_Å": {"Mn–Ni": 3.26}, "lowest_mixture_of_other_formulas": [{"formula": "MnAl", "space_group": "P4/mmm", "share_of_atoms": 0.75, "formation_energy_eV_per_atom": -0.324, "structure_is_from": "the Materials Project"}, {"formula": "NiAl", "space_group": "Pm-3m", "share_of_atoms": 0.25, "formation_energy_eV_per_atom": -0.676, "structure_is_from": "the Materials Project"}], "energy_above_that_mixture_meV_per_atom": 5}, "notes_on_the_results": {"notes": ["Learned potentials relaxed some other structures of this formula and put them higher, and DFT didn't calculate them, so one may still be lower. The nearest is in space group Pmmm, and is estimated to lie about 30 meV per atom higher.", "The relaxed crystal is itself among the listed phases, one built by analogy with a form of Fe₃NiAl₄."]}, "run_times": {"relaxation_and_ground_state": ["The learned potential PET-OMat, first guess at the structure, which DFT may not use (8 atoms): 13 s on 4 vCPUs (AMD EPYC).", "r²SCAN single point, 13 runs: from 9 s (8 atoms, 392 k-points, light settings) to 26 s (8 atoms, 900 k-points, spin-polarised) on 4 vCPUs (AMD EPYC), summing to 3.7 min.", "r²SCAN single point, 5 runs (16 atoms, spin-polarised): from 8 s (200 k-points, light settings) to 16 s (450 k-points) on 16 vCPUs (AMD EPYC), summing to 55 s.", "r²SCAN relaxation, 4 runs (spin-polarised): from 8 s (8 atoms, 392 k-points, 6 steps) to 20 s (16 atoms, 196 k-points, 6 steps) on 16 vCPUs (AMD EPYC), summing to 61 s.", "r²SCAN single point (16 atoms, 200 k-points, spin-polarised, light settings): 53 s on 4 vCPUs (AMD EPYC).", "r²SCAN relaxation, 2 runs (16 atoms, spin-polarised): 48 s (243 k-points, 4 steps) and 2.4 min (196 k-points, 7 steps) on 16 vCPUs (AMD EPYC).", "r²SCAN single point with band energies (8 atoms, 900 k-points, bands at 213 k-points, spin-polarised): 13 s on 16 vCPUs (AMD EPYC).", "Together these used 1.8 vCPU-hours."]}}